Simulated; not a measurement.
{"formula": "Ag2InBSe4", "space_group": "I-4", "property": "band gap under pressure", "method": {"name": "r²SCAN, from cells of slightly less and more volume with the shape and atoms relaxed, at 0 K", "program": "dft", "known_error": "In our tests of r²SCAN on nine mostly stiff crystals without moments, the gap's dE/d ln V was on average 1.0 eV from the measured one and its dE/dP 7 meV per GPa, though a soft crystal's error per GPa can be many times that."}, "notes": ["The remaining notes are on the crystal's structure and ground state.", "r²SCAN puts Cu's and Ag's filled d levels too high, so such a compound's gap is typically 0.6 to 1.1 eV too narrow, and can close."], "caution": "Some of these results are doubtful; see the notes after them.", "values": {"gap_slope_with_pressure_meV_per_GPa": 51.8, "gap_slope_with_log_volume_eV": -3.21, "least_direct_gap_slope_with_log_volume_eV": -3.03, "hydrostatic_bulk_modulus_GPa": 62.0}, "structure": {"cell": {"a": 5.929, "c": 10.691}, "sites": [["Ag", "2a", 0, 0, 0], ["Ag", "2c", 0, 0.5, 0.25], ["In", "2b", 0, 0, 0.5], ["B", "2d", 0, 0.5, 0.75], ["Se", "8g", 0.2073, 0.2938, 0.8573]], "relaxed_in": "r²SCAN", "starting_structure": "a calculated one, made by putting other elements into a structure from the Materials Project or the Crystallography Open Database and relaxing it with the learned potential PET-OMat"}, "ground_state": {"method": "r²SCAN", "program": "dft", "energy_above_hull_meV_per_atom": 32, "band_gap_eV": 0.94, "magnetic_order": "none"}, "notes_on_the_results": {"notes": ["With 2% less and more volume (steps of 0.02 in ln V), and the shape and atoms relaxed, the pressure changes by +1.30 and −1.18 GPa, which is a bulk modulus of 62.0 GPa. Each 1% of volume changes a by 0.30% and c by 0.40%.", "The r²SCAN gap changes by +65 meV when squeezed and by −63 meV when stretched, so dE/d ln V is −3.21 eV and dE/dP is 51.8 meV per GPa.", "The least direct gap changes by +62 meV when squeezed and by −59 meV when stretched, so its dE/d ln V is −3.03 eV and its dE/dP is 48.9 meV per GPa.", "Its elastic constants didn't settle whether the structure is mechanically stable, and these results are for it with its symmetry kept."]}, "run_times": {"this_property": ["r²SCAN relaxation in a fixed cell, 7 runs (8 atoms, 200 k-points): from 6 s (1 step) to 13 s (3 steps) on 16 vCPUs (AMD EPYC), summing to 69 s.", "r²SCAN single point with band energies, 3 runs (8 atoms, bands at 46 k-points): from 17 s (4×4×4 k-mesh) to 19 s (128 k-points) on 4 vCPUs (AMD EPYC), summing to 55 s.", "Together these used 22 vCPU-minutes."]}}